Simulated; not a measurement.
{"formula": "Rb3ScSb2Te6", "space_group": "C2/m", "property": "refractive index and optical absorption", "method": {"name": "r²SCAN+rVV10 by independent particles, moved to HSE06's gap, without excitons, local fields, phonons or spin–orbit coupling", "program": "dft", "known_error": "In our tests on 54 crystals with direct gaps over 1.2 eV, it missed the refractive index measured below the gap by 3% on average, while Abbe numbers were about a quarter too high, and absorption near the edge was often only half the measured."}, "notes": ["If p, d or f levels of Sb and Te form a band edge, spin–orbit coupling mixes them, which can shrink the spread between polarisations.", "The onsets share the error of HSE06's gap. In our tests on 150 semiconductors to which it gave 1 to 4 eV, HSE06 missed the measured gap by 0.3 eV on average, and was up to about 1 eV too narrow in ionic ones.", "Coordinates of k are in the reciprocal axes of the conventional cell.", "The remaining notes are on the crystal's structure and ground state.", "The gap in r²SCAN+rVV10 is typically 20 to 30% too narrow, by our tests.", "With spin–orbit coupling a gap in r²SCAN+rVV10 is usually too narrow, so it needn't be nearer the real one than the gap without."], "caution": "Some of these results are doubtful; see the notes after them.", "structure": {"cell": {"a": 7.684, "b": 13.303, "c": 8.79, "beta": 106.93}, "sites": [["Rb", "2a", 0, 0, 0], ["Rb", "4g", 0, 0.3287, 0], ["Sc", "2d", 0, 0.5, 0.5], ["Sb", "4h", 0, 0.1661, 0.5], ["Te", "4i", 0.2436, 0, 0.6969], ["Te", "8j", 0.2259, 0.3389, 0.695]], "relaxed_in": "r²SCAN+rVV10", "starting_structure": "a calculated one from the Alexandria database"}, "values": {"refractive_index_at_long_wavelengths": 3.28, "electronic_permittivity": 10.7, "refractive_index_at_589_nm": 3.81, "refractive_index_at_589_nm_by_polarisation": {"perpendicular to the ab plane": 3.38, "along b": 4.06, "along a": 4.19}, "birefringence_at_long_wavelengths": 0.619, "birefringence_at_589_nm": 0.81, "abbe_number": null, "onset_of_direct_absorption_at_1_per_μm_eV": 1.82, "onset_above_band_gap_eV": 0.11, "onset_of_direct_absorption_at_10_per_μm_eV": 1.84, "direct_absorption_at_589_nm_per_μm": 35, "efficiency_of_an_ideal_solar_cell_0.5_μm_thick_by_direct_absorption_percent": 24.7}, "ground_state": {"method": "r²SCAN+rVV10", "program": "dft", "energy_above_hull_meV_per_atom": 0, "magnetic_order": "none"}, "notes_on_the_results": {"notes": ["Every transition is moved up by 0.25 eV, which makes the least direct gap 1.82 eV, as in HSE06. The band gap in HSE06 is 1.71 eV, and without phonons nothing is absorbed between the two.", "The transition across r²SCAN+rVV10's least direct gap, at the zone-boundary point k = (0, 1, 0.5), is allowed: its Kane energy 2|p|²/m is 4.22 eV, as a mean over polarisations.", "Some polarisation reaches 1 per μm at 1.82 eV, and at 2.24 eV all of them do, a spread of 0.42 eV. The first polarisation lies along b and the last perpendicular to the ab plane, 90° apart.", "Up to 9 eV, the mean ε₂, smoothed by 0.1 eV, has peaks of 15 at 2.0 eV, 17 at 3.3 eV and 3.7 at 6.6 eV.", "Light of 589 nm lies above the direct gap, so the index there is the real part of a complex one, which we haven't tested and which can change fast with the wavelength. The mean index doesn't rise from 656 nm to 486, where it is 5.18 and 3.38, so it has no Abbe number.", "Sunlight (AM1.5G) offers 22.2 mA/cm² above the band gap of 1.71 eV, of which a film 500 nm thick on a mirror, with no reflection at its front, absorbs 19.1 by direct transitions. With only the radiative loss of a perfect absorber with that gap, a film's efficiency would be 24.7%.", "Spin–orbit coupling, which is left out, narrows the least direct gap by 0.12 eV, and may move the onsets by as much."]}, "run_times": {"this_property": ["HSE06 single point with band energies (12 atoms, 36 k-points, bands at 6 k-points): 42 s on 32 vCPUs (Intel Xeon).", "r²SCAN+rVV10 single point with independent-particle optics (12 atoms, 45 k-points, 161 bands, k·p interpolation between the k-points): 98 s on 4 vCPUs (Intel Xeon).", "r²SCAN+rVV10 single point with independent-particle optics (12 atoms, 45 k-points, 1 k-point for the optics, 30 empty bands): 44 s on 4 vCPUs (Intel Xeon).", "Together these used 32 vCPU-minutes."]}}